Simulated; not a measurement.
{"series": "Short-range repulsion between Mo and another atom", "what_changes": "the other atom's element", "about": "These values are gathered from the members' own records, and the series may have further members that aren't given here. A pair of members is compared in the methods that have both. The methods disagree on it if two put it in opposite orders, each by more than any stated margin, and it's otherwise too close to tell if one is within that margin. Signs are counted likewise. A percentage is null where the mean size is within the margin. Agreement between methods doesn't show that they're right.", "quantities": [{"quantity": "the closest approach at 10 eV, in Å", "methods_and_checks": [{"for": ["H", "He", "Li", "Be", "B", "C", "N", "O", "F", "Na", "Mg", "Al", "Si", "P", "S", "Cl", "Ar", "K", "Ca", "Sc", "Ti", "Cr", "Mn", "Fe", "Co", "Ni", "Cu", "Zn", "Ga", "Ge", "As", "Se", "Br", "Kr", "Rb", "Sr", "Y", "Zr", "Nb", "Mo", "Ru", "Rh", "Pd", "Ag", "Cd", "In", "Sn", "Sb", "Te", "I", "Xe", "Cs", "Ba", "La", "Lu", "Hf", "Ta", "W", "Re", "Os", "Ir", "Pt", "Au", "Hg", "Tl", "Pb", "Bi"], "about": "All-electron calculations in PySCF, spin-unrestricted, with scalar relativity (spin-free X2C), Gaussian nuclei, density fitting and no spin–orbit coupling. The basis is Dyall's uncontracted all-electron triple-zeta one, to which we added even-tempered diffuse functions, and d and f functions in its gaps. It has no counterpoise correction. Of the functionals, r²SCAN is the main one, and only ωB97M-V has a term for dispersion. At each distance r²SCAN searched the spins and the numbers of filled σ, π, δ and φ orbitals, in the like double-zeta basis, with real orbitals and the symmetry C2v. It moved one electron at a time, tried the neighbouring distances' configurations and orbitals, and tried opposite spins on the two atoms. The other methods ranked up to twelve of its configurations within 2 eV of its lowest, in that basis. Its own lowest few and each of theirs were then run in the triple-zeta basis, where each method gives its lowest. They all start from r²SCAN's orbitals, so they can miss a state that it puts higher or lacks, as where Hartree–Fock would part the two spins further, or slide into another of the same symmetry. No solution's stability was tested, so one may be a saddle point, and too high. For each free atom, up to eight within 2 eV were run in every method. A d-block atom was also run from every high-spin filling of its s and d orbitals, and of their hybrids. Under about 100 eV, Hartree–Fock then made a like search of its own for the pair, and gives the lower of its two results. MP2 and CCSD(T) weren't run on that search's states. The turning point of a head-on collision with that energy in the centre-of-mass frame, by interpolating each method's energies. MP2 and CCSD(T) freeze the inner shells of heavy pairs. Hartree–Fock has no correlation, so it's also tallied apart. Pairs of noble gases missed our check against 26 curves of 14 pairs, which were fitted to the scattering of fast beams between 1954 and 1974, and mostly come from one review (Leonas, Sov. Phys. Usp. 15, 266 (1973)). At the middles of those curves, from 0.4 to 78 eV, r²SCAN's closest approach is off by a mean 5.4% (the mark was 5%, the signed mean is +3.7% and the worst 13%), CCSD(T)'s by 5.4% and the ZBL formula's by 9.7%. In its changes between pairs, of a mean 0.61 Å, r²SCAN is off by 21% (the mark was a third), with the right sign in 219 of the 222 over 0.1 Å. Other pairs are unchecked."}, {"for": ["Tc"], "about": "All-electron calculations in PySCF, spin-unrestricted, with scalar relativity (spin-free X2C), Gaussian nuclei, density fitting and no spin–orbit coupling. The basis is Dyall's uncontracted all-electron triple-zeta one, to which we added even-tempered diffuse functions, and d and f functions in its gaps. It has no counterpoise correction. Of the functionals, r²SCAN is the main one, and only ωB97M-V has a term for dispersion. At each distance r²SCAN searched the spins and the numbers of filled σ, π, δ and φ orbitals, in the like double-zeta basis, with real orbitals and the symmetry C2v. It moved one electron at a time, tried the neighbouring distances' configurations and orbitals, and tried opposite spins on the two atoms. The other methods ranked up to twelve of its configurations within 2 eV of its lowest, in that basis. Its own lowest few and each of theirs were then run in the triple-zeta basis, where each method gives its lowest. They all start from r²SCAN's orbitals, so they can miss a state that it puts higher or lacks, as where Hartree–Fock would part the two spins further, or slide into another of the same symmetry. No solution's stability was tested, so one may be a saddle point, and too high. For each free atom, up to eight within 2 eV were run in every method. A d-block atom was also run from every high-spin filling of its s and d orbitals, and of their hybrids. Under about 100 eV, Hartree–Fock then made a like search of its own for the pair, and gives the lower of its two results. MP2 and CCSD(T) weren't run on that search's states. Since r²SCAN doesn't keep Tc's d⁵s², every method, with MP2 and CCSD(T), was also run under about 15 eV from the free atoms' Hartree–Fock orbitals, with Tc in that state and any spins opposed, and gives its lowest result. The turning point of a head-on collision with that energy in the centre-of-mass frame, by interpolating each method's energies. MP2 and CCSD(T) freeze the inner shells of heavy pairs. Hartree–Fock has no correlation, so it's also tallied apart. Pairs of noble gases missed our check against 26 curves of 14 pairs, which were fitted to the scattering of fast beams between 1954 and 1974, and mostly come from one review (Leonas, Sov. Phys. Usp. 15, 266 (1973)). At the middles of those curves, from 0.4 to 78 eV, r²SCAN's closest approach is off by a mean 5.4% (the mark was 5%, the signed mean is +3.7% and the worst 13%), CCSD(T)'s by 5.4% and the ZBL formula's by 9.7%. In its changes between pairs, of a mean 0.61 Å, r²SCAN is off by 21% (the mark was a third), with the right sign in 219 of the 222 over 0.1 Å. Other pairs are unchecked."}], "members": [{"member": "H", "r²SCAN": 0.94, "LDA": 0.931, "PBE0": 0.94, "ωB97M-V": 0.94, "Hartree–Fock": 0.971, "MP2": 0.941, "CCSD(T)": 0.941}, {"member": "He", "r²SCAN": 1.17, "LDA": 1.138, "PBE0": 1.163, "ωB97M-V": 1.159, "Hartree–Fock": 1.199, "MP2": 1.167, "CCSD(T)": 1.162}, {"member": "Li", "r²SCAN": 1.254, "LDA": 1.206, "PBE0": 1.247, "ωB97M-V": 1.233, "Hartree–Fock": 1.337, "MP2": 1.249, "CCSD(T)": 1.242}, {"member": "Be", "r²SCAN": 1.278, "LDA": 1.232, "PBE0": 1.276, "ωB97M-V": 1.271, "Hartree–Fock": 1.359, "MP2": 1.283, "CCSD(T)": 1.282}, {"member": "B", "r²SCAN": 1.207, "LDA": 1.179, "PBE0": 1.205, "ωB97M-V": 1.198, "Hartree–Fock": 1.268, "MP2": 1.202, "CCSD(T)": 1.209}, {"member": "C", "r²SCAN": 1.153, "LDA": 1.128, "PBE0": 1.148, "ωB97M-V": 1.144, "Hartree–Fock": 1.203, "MP2": 1.146, "CCSD(T)": 1.154}, {"member": "N", "r²SCAN": 1.148, "LDA": 1.124, "PBE0": 1.143, "ωB97M-V": 1.142, "Hartree–Fock": 1.196, "MP2": 1.143, "CCSD(T)": 1.149}, {"member": "O", "r²SCAN": 1.167, "LDA": 1.141, "PBE0": 1.164, "ωB97M-V": 1.162, "Hartree–Fock": 1.219, "MP2": 1.162, "CCSD(T)": 1.167}, {"member": "F", "r²SCAN": 1.265, "LDA": 1.227, "PBE0": 1.26, "ωB97M-V": 1.253, "Hartree–Fock": 1.309, "MP2": 1.253, "CCSD(T)": 1.255}, {"member": "Na", "r²SCAN": 1.567, "LDA": 1.529, "PBE0": 1.565, "ωB97M-V": 1.555, "Hartree–Fock": 1.603, "MP2": 1.567, "CCSD(T)": 1.557}, {"member": "Mg", "r²SCAN": 1.603, "LDA": 1.567, "PBE0": 1.605, "ωB97M-V": 1.602, "Hartree–Fock": 1.662, "MP2": 1.609, "CCSD(T)": 1.608}, {"member": "Al", "r²SCAN": 1.53, "LDA": 1.499, "PBE0": 1.532, "ωB97M-V": 1.527, "Hartree–Fock": 1.617, "MP2": 1.524, "CCSD(T)": 1.532}, {"member": "Si", "r²SCAN": 1.49, "LDA": 1.46, "PBE0": 1.492, "ωB97M-V": 1.485, "Hartree–Fock": 1.564, "MP2": 1.482, "CCSD(T)": 1.493}, {"member": "P", "r²SCAN": 1.477, "LDA": 1.443, "PBE0": 1.474, "ωB97M-V": 1.47, "Hartree–Fock": 1.558, "MP2": 1.471, "CCSD(T)": 1.48}, {"member": "S", "r²SCAN": 1.472, "LDA": 1.436, "PBE0": 1.469, "ωB97M-V": 1.464, "Hartree–Fock": 1.545, "MP2": 1.463, "CCSD(T)": 1.469}, {"member": "Cl", "r²SCAN": 1.516, "LDA": 1.482, "PBE0": 1.516, "ωB97M-V": 1.515, "Hartree–Fock": 1.578, "MP2": 1.509, "CCSD(T)": 1.519}, {"member": "Ar", "r²SCAN": 1.66, "LDA": 1.61, "PBE0": 1.654, "ωB97M-V": 1.652, "Hartree–Fock": 1.731, "MP2": 1.652, "CCSD(T)": 1.657}, {"member": "K", "r²SCAN": 1.652, "LDA": 1.593, "PBE0": 1.647, "ωB97M-V": 1.643, "Hartree–Fock": 1.752, "MP2": 1.647, "CCSD(T)": 1.657}, {"member": "Ca", "r²SCAN": 1.555, "LDA": 1.509, "PBE0": 1.56, "ωB97M-V": 1.564, "Hartree–Fock": 1.723, "MP2": 1.554, "CCSD(T)": 1.579}, {"member": "Sc", "r²SCAN": 1.452, "LDA": 1.409, "PBE0": 1.455, "ωB97M-V": 1.459, "Hartree–Fock": 1.595, "MP2": 1.427, "CCSD(T)": 1.463}, {"member": "Ti", "r²SCAN": 1.389, "LDA": 1.343, "PBE0": 1.389, "ωB97M-V": 1.394, "Hartree–Fock": 1.56, "MP2": 1.341, "CCSD(T)": 1.389}, {"member": "Cr", "r²SCAN": 1.359, "LDA": 1.312, "PBE0": 1.367, "ωB97M-V": 1.364, "Hartree–Fock": 1.551, "MP2": 1.287, "CCSD(T)": 1.348}, {"member": "Mn", "r²SCAN": 1.378, "LDA": 1.327, "PBE0": 1.392, "ωB97M-V": 1.397, "Hartree–Fock": 1.637, "MP2": 1.287, "CCSD(T)": 1.382}, {"member": "Fe", "r²SCAN": 1.378, "LDA": 1.33, "PBE0": 1.39, "ωB97M-V": 1.393, "Hartree–Fock": 1.632, "MP2": 1.304, "CCSD(T)": 1.386}, {"member": "Co", "r²SCAN": 1.405, "LDA": 1.357, "PBE0": 1.42, "ωB97M-V": 1.423, "Hartree–Fock": 1.665, "MP2": 1.345, "CCSD(T)": 1.41}, {"member": "Ni", "r²SCAN": 1.447, "LDA": 1.404, "PBE0": 1.458, "ωB97M-V": 1.46, "Hartree–Fock": 1.662, "MP2": 1.406, "CCSD(T)": 1.451}, {"member": "Cu", "r²SCAN": 1.521, "LDA": 1.491, "PBE0": 1.536, "ωB97M-V": 1.537, "Hartree–Fock": 1.627, "MP2": 1.529, "CCSD(T)": 1.534}, {"member": "Zn", "r²SCAN": 1.63, "LDA": 1.596, "PBE0": 1.64, "ωB97M-V": 1.641, "Hartree–Fock": 1.7, "MP2": 1.642, "CCSD(T)": 1.643}, {"member": "Ga", "r²SCAN": 1.6, "LDA": 1.566, "PBE0": 1.605, "ωB97M-V": 1.604, "Hartree–Fock": 1.69, "MP2": 1.599, "CCSD(T)": 1.604}, {"member": "Ge", "r²SCAN": 1.58, "LDA": 1.55, "PBE0": 1.585, "ωB97M-V": 1.587, "Hartree–Fock": 1.66, "MP2": 1.578, "CCSD(T)": 1.584}, {"member": "As", "r²SCAN": 1.583, "LDA": 1.547, "PBE0": 1.583, "ωB97M-V": 1.583, "Hartree–Fock": 1.674, "MP2": 1.572, "CCSD(T)": 1.583}, {"member": "Se", "r²SCAN": 1.591, "LDA": 1.551, "PBE0": 1.589, "ωB97M-V": 1.586, "Hartree–Fock": 1.665, "MP2": 1.573, "CCSD(T)": 1.585}, {"member": "Br", "r²SCAN": 1.635, "LDA": 1.602, "PBE0": 1.635, "ωB97M-V": 1.636, "Hartree–Fock": 1.693, "MP2": 1.626, "CCSD(T)": 1.636}, {"member": "Kr", "r²SCAN": 1.766, "LDA": 1.717, "PBE0": 1.759, "ωB97M-V": 1.756, "Hartree–Fock": 1.836, "MP2": 1.75, "CCSD(T)": 1.76}, {"member": "Rb", "r²SCAN": 1.758, "LDA": 1.701, "PBE0": 1.749, "ωB97M-V": 1.744, "Hartree–Fock": 1.848, "MP2": 1.743, "CCSD(T)": 1.756}, {"member": "Sr", "r²SCAN": 1.678, "LDA": 1.635, "PBE0": 1.678, "ωB97M-V": 1.682, "Hartree–Fock": 1.826, "MP2": 1.668, "CCSD(T)": 1.692}, {"member": "Y", "r²SCAN": 1.581, "LDA": 1.541, "PBE0": 1.579, "ωB97M-V": 1.583, "Hartree–Fock": 1.697, "MP2": 1.551, "CCSD(T)": 1.584}, {"member": "Zr", "r²SCAN": 1.513, "LDA": 1.47, "PBE0": 1.507, "ωB97M-V": 1.51, "Hartree–Fock": 1.629, "MP2": 1.47, "CCSD(T)": 1.508}, {"member": "Nb", "r²SCAN": 1.475, "LDA": 1.437, "PBE0": 1.472, "ωB97M-V": 1.472, "Hartree–Fock": 1.598, "MP2": 1.434, "CCSD(T)": 1.465}, {"member": "Mo", "r²SCAN": 1.474, "LDA": 1.431, "PBE0": 1.472, "ωB97M-V": 1.469, "Hartree–Fock": 1.604, "MP2": 1.43, "CCSD(T)": 1.462}, {"member": "Tc", "r²SCAN": 1.474, "LDA": 1.433, "PBE0": 1.472, "ωB97M-V": 1.475, "Hartree–Fock": 1.611, "MP2": 1.426, "CCSD(T)": 1.469}, {"member": "Ru", "r²SCAN": 1.484, "LDA": 1.444, "PBE0": 1.484, "ωB97M-V": 1.483, "Hartree–Fock": 1.599, "MP2": 1.446, "CCSD(T)": 1.479}, {"member": "Rh", "r²SCAN": 1.517, "LDA": 1.476, "PBE0": 1.519, "ωB97M-V": 1.517, "Hartree–Fock": 1.645, "MP2": 1.481, "CCSD(T)": 1.509}, {"member": "Pd", "r²SCAN": 1.6, "LDA": 1.56, "PBE0": 1.609, "ωB97M-V": 1.614, "Hartree–Fock": 1.698, "MP2": 1.576, "CCSD(T)": 1.597}, {"member": "Ag", "r²SCAN": 1.696, "LDA": 1.659, "PBE0": 1.706, "ωB97M-V": 1.709, "Hartree–Fock": 1.791, "MP2": 1.692, "CCSD(T)": 1.701}, {"member": "Cd", "r²SCAN": 1.796, "LDA": 1.757, "PBE0": 1.802, "ωB97M-V": 1.803, "Hartree–Fock": 1.853, "MP2": 1.791, "CCSD(T)": 1.802}, {"member": "In", "r²SCAN": 1.771, "LDA": 1.729, "PBE0": 1.774, "ωB97M-V": 1.773, "Hartree–Fock": 1.851, "MP2": 1.777, "CCSD(T)": 1.773}, {"member": "Sn", "r²SCAN": 1.747, "LDA": 1.712, "PBE0": 1.75, "ωB97M-V": 1.754, "Hartree–Fock": 1.829, "MP2": 1.752, "CCSD(T)": 1.75}, {"member": "Sb", "r²SCAN": 1.756, "LDA": 1.714, "PBE0": 1.756, "ωB97M-V": 1.758, "Hartree–Fock": 1.853, "MP2": 1.755, "CCSD(T)": 1.757}, {"member": "Te", "r²SCAN": 1.756, "LDA": 1.709, "PBE0": 1.752, "ωB97M-V": 1.749, "Hartree–Fock": 1.835, "MP2": 1.734, "CCSD(T)": 1.746}, {"member": "I", "r²SCAN": 1.782, "LDA": 1.748, "PBE0": 1.78, "ωB97M-V": 1.784, "Hartree–Fock": 1.843, "MP2": 1.77, "CCSD(T)": 1.782}, {"member": "Xe", "r²SCAN": 1.883, "LDA": 1.832, "PBE0": 1.875, "ωB97M-V": 1.872, "Hartree–Fock": 1.957, "MP2": 1.865, "CCSD(T)": 1.875}, {"member": "Cs", "r²SCAN": 1.841, "LDA": 1.789, "PBE0": 1.835, "ωB97M-V": 1.83, "Hartree–Fock": 1.944, "MP2": 1.824, "CCSD(T)": 1.841}, {"member": "Ba", "r²SCAN": 1.738, "LDA": 1.699, "PBE0": 1.74, "ωB97M-V": 1.743, "Hartree–Fock": 1.881, "MP2": 1.732, "CCSD(T)": 1.755}, {"member": "La", "r²SCAN": 1.633, "LDA": 1.594, "PBE0": 1.634, "ωB97M-V": 1.633, "Hartree–Fock": 1.763, "MP2": 1.619, "CCSD(T)": 1.648}, {"member": "Lu", "r²SCAN": 1.594, "LDA": 1.553, "PBE0": 1.601, "ωB97M-V": 1.604, "Hartree–Fock": 1.717, "MP2": 1.55, "CCSD(T)": 1.597}, {"member": "Hf", "r²SCAN": 1.55, "LDA": 1.508, "PBE0": 1.552, "ωB97M-V": 1.556, "Hartree–Fock": 1.666, "MP2": 1.5, "CCSD(T)": 1.546}, {"member": "Ta", "r²SCAN": 1.512, "LDA": 1.476, "PBE0": 1.513, "ωB97M-V": 1.519, "Hartree–Fock": 1.633, "MP2": 1.471, "CCSD(T)": 1.508}, {"member": "W", "r²SCAN": 1.508, "LDA": 1.467, "PBE0": 1.508, "ωB97M-V": 1.507, "Hartree–Fock": 1.636, "MP2": 1.47, "CCSD(T)": 1.496}, {"member": "Re", "r²SCAN": 1.52, "LDA": 1.481, "PBE0": 1.524, "ωB97M-V": 1.529, "Hartree–Fock": 1.671, "MP2": 1.47, "CCSD(T)": 1.514}, {"member": "Os", "r²SCAN": 1.526, "LDA": 1.49, "PBE0": 1.529, "ωB97M-V": 1.534, "Hartree–Fock": 1.651, "MP2": 1.487, "CCSD(T)": 1.523}, {"member": "Ir", "r²SCAN": 1.546, "LDA": 1.51, "PBE0": 1.548, "ωB97M-V": 1.551, "Hartree–Fock": 1.654, "MP2": 1.514, "CCSD(T)": 1.543}, {"member": "Pt", "r²SCAN": 1.606, "LDA": 1.569, "PBE0": 1.61, "ωB97M-V": 1.612, "Hartree–Fock": 1.71, "MP2": 1.575, "CCSD(T)": 1.6}, {"member": "Au", "r²SCAN": 1.7, "LDA": 1.669, "PBE0": 1.711, "ωB97M-V": 1.718, "Hartree–Fock": 1.795}, {"member": "Hg", "r²SCAN": 1.831, "LDA": 1.794, "PBE0": 1.837, "ωB97M-V": 1.841, "Hartree–Fock": 1.893, "MP2": 1.83, "CCSD(T)": 1.843}, {"member": "Tl", "r²SCAN": 1.823, "LDA": 1.78, "PBE0": 1.826, "ωB97M-V": 1.827, "Hartree–Fock": 1.901, "MP2": 1.83, "CCSD(T)": 1.829}, {"member": "Pb", "r²SCAN": 1.808, "LDA": 1.769, "PBE0": 1.809, "ωB97M-V": 1.813, "Hartree–Fock": 1.888, "MP2": 1.809, "CCSD(T)": 1.809}, {"member": "Bi", "r²SCAN": 1.822, "LDA": 1.777, "PBE0": 1.82, "ωB97M-V": 1.824, "Hartree–Fock": 1.916, "MP2": 1.822, "CCSD(T)": 1.82}], "agreement": {"margin": 0.005, "all methods but Hartree–Fock": {"on_each_member's_sign": {"agree": 68, "disagree": 0}, "on_each_pair's_order": {"agree": 2142, "disagree": 38, "too_close_to_tell": 98}}, "all methods": {"on_each_member's_sign": {"agree": 68, "disagree": 0}, "on_each_pair's_order": {"agree": 1980, "disagree": 202, "too_close_to_tell": 96}}, "LDA against r²SCAN": {"on_each_member's_sign": {"agree": 68, "disagree": 0}, "on_each_pair's_order": {"agree": 2212, "disagree": 2, "too_close_to_tell": 64}, "mean_difference": -0.0392, "mean_absolute_difference_as_percent_of_the_mean_size": 2.5, "mean_absolute_difference_in_changes_between_members_as_percent_of_their_mean_size": 4.0}, "PBE0 against r²SCAN": {"on_each_member's_sign": {"agree": 68, "disagree": 0}, "on_each_pair's_order": {"agree": 2216, "disagree": 0, "too_close_to_tell": 62}, "mean_difference": 0.00116, "mean_absolute_difference_as_percent_of_the_mean_size": 0.3, "mean_absolute_difference_in_changes_between_members_as_percent_of_their_mean_size": 2.9}, "ωB97M-V against r²SCAN": {"on_each_member's_sign": {"agree": 68, "disagree": 0}, "on_each_pair's_order": {"agree": 2204, "disagree": 4, "too_close_to_tell": 70}, "mean_difference": 0.00109, "mean_absolute_difference_as_percent_of_the_mean_size": 0.5, "mean_absolute_difference_in_changes_between_members_as_percent_of_their_mean_size": 4.6}, "MP2 against r²SCAN": {"on_each_member's_sign": {"agree": 67, "disagree": 0}, "on_each_pair's_order": {"agree": 2103, "disagree": 22, "too_close_to_tell": 86}, "mean_difference": -0.0189, "mean_absolute_difference_as_percent_of_the_mean_size": 1.3, "mean_absolute_difference_in_changes_between_members_as_percent_of_their_mean_size": 11.0}, "CCSD(T) against r²SCAN": {"on_each_member's_sign": {"agree": 67, "disagree": 0}, "on_each_pair's_order": {"agree": 2136, "disagree": 2, "too_close_to_tell": 73}, "mean_difference": 0.000478, "mean_absolute_difference_as_percent_of_the_mean_size": 0.4, "mean_absolute_difference_in_changes_between_members_as_percent_of_their_mean_size": 3.8}, "Hartree–Fock against r²SCAN": {"on_each_member's_sign": {"agree": 68, "disagree": 0}, "on_each_pair's_order": {"agree": 2033, "disagree": 147, "too_close_to_tell": 98}, "mean_difference": 0.103, "mean_absolute_difference_as_percent_of_the_mean_size": 6.7, "mean_absolute_difference_in_changes_between_members_as_percent_of_their_mean_size": 24.0}}}, {"quantity": "the closest approach at 100 eV, in Å", "methods_and_checks": [{"for": ["H", "He", "Li", "Be", "B", "C", "N", "O", "F", "Na", "Mg", "Al", "Si", "P", "S", "Cl", "Ar", "K", "Ca", "Sc", "Ti", "Cr", "Mn", "Fe", "Co", "Ni", "Cu", "Zn", "Ga", "Ge", "As", "Se", "Br", "Kr", "Rb", "Sr", "Y", "Zr", "Nb", "Mo", "Ru", "Rh", "Pd", "Ag", "Cd", "In", "Sn", "Sb", "Te", "I", "Xe", "Cs", "Ba", "La", "Lu", "Hf", "Ta", "W", "Re", "Os", "Ir", "Pt", "Au", "Hg", "Tl", "Pb", "Bi"], "about": "All-electron calculations in PySCF, spin-unrestricted, with scalar relativity (spin-free X2C), Gaussian nuclei, density fitting and no spin–orbit coupling. The basis is Dyall's uncontracted all-electron triple-zeta one, to which we added even-tempered diffuse functions, and d and f functions in its gaps. It has no counterpoise correction. Of the functionals, r²SCAN is the main one, and only ωB97M-V has a term for dispersion. At each distance r²SCAN searched the spins and the numbers of filled σ, π, δ and φ orbitals, in the like double-zeta basis, with real orbitals and the symmetry C2v. It moved one electron at a time, tried the neighbouring distances' configurations and orbitals, and tried opposite spins on the two atoms. The other methods ranked up to twelve of its configurations within 2 eV of its lowest, in that basis. Its own lowest few and each of theirs were then run in the triple-zeta basis, where each method gives its lowest. They all start from r²SCAN's orbitals, so they can miss a state that it puts higher or lacks, as where Hartree–Fock would part the two spins further, or slide into another of the same symmetry. No solution's stability was tested, so one may be a saddle point, and too high. For each free atom, up to eight within 2 eV were run in every method. A d-block atom was also run from every high-spin filling of its s and d orbitals, and of their hybrids. Under about 100 eV, Hartree–Fock then made a like search of its own for the pair, and gives the lower of its two results. MP2 and CCSD(T) weren't run on that search's states. The turning point of a head-on collision with that energy in the centre-of-mass frame, by interpolating each method's energies. MP2 and CCSD(T) freeze the inner shells of heavy pairs. Hartree–Fock has no correlation, so it's also tallied apart. Pairs of noble gases missed our check against 26 curves of 14 pairs, which were fitted to the scattering of fast beams between 1954 and 1974, and mostly come from one review (Leonas, Sov. Phys. Usp. 15, 266 (1973)). At the middles of those curves, from 0.4 to 78 eV, r²SCAN's closest approach is off by a mean 5.4% (the mark was 5%, the signed mean is +3.7% and the worst 13%), CCSD(T)'s by 5.4% and the ZBL formula's by 9.7%. In its changes between pairs, of a mean 0.61 Å, r²SCAN is off by 21% (the mark was a third), with the right sign in 219 of the 222 over 0.1 Å. Other pairs are unchecked."}, {"for": ["Tc"], "about": "All-electron calculations in PySCF, spin-unrestricted, with scalar relativity (spin-free X2C), Gaussian nuclei, density fitting and no spin–orbit coupling. The basis is Dyall's uncontracted all-electron triple-zeta one, to which we added even-tempered diffuse functions, and d and f functions in its gaps. It has no counterpoise correction. Of the functionals, r²SCAN is the main one, and only ωB97M-V has a term for dispersion. At each distance r²SCAN searched the spins and the numbers of filled σ, π, δ and φ orbitals, in the like double-zeta basis, with real orbitals and the symmetry C2v. It moved one electron at a time, tried the neighbouring distances' configurations and orbitals, and tried opposite spins on the two atoms. The other methods ranked up to twelve of its configurations within 2 eV of its lowest, in that basis. Its own lowest few and each of theirs were then run in the triple-zeta basis, where each method gives its lowest. They all start from r²SCAN's orbitals, so they can miss a state that it puts higher or lacks, as where Hartree–Fock would part the two spins further, or slide into another of the same symmetry. No solution's stability was tested, so one may be a saddle point, and too high. For each free atom, up to eight within 2 eV were run in every method. A d-block atom was also run from every high-spin filling of its s and d orbitals, and of their hybrids. Under about 100 eV, Hartree–Fock then made a like search of its own for the pair, and gives the lower of its two results. MP2 and CCSD(T) weren't run on that search's states. Since r²SCAN doesn't keep Tc's d⁵s², every method, with MP2 and CCSD(T), was also run under about 15 eV from the free atoms' Hartree–Fock orbitals, with Tc in that state and any spins opposed, and gives its lowest result. The turning point of a head-on collision with that energy in the centre-of-mass frame, by interpolating each method's energies. MP2 and CCSD(T) freeze the inner shells of heavy pairs. Hartree–Fock has no correlation, so it's also tallied apart. Pairs of noble gases missed our check against 26 curves of 14 pairs, which were fitted to the scattering of fast beams between 1954 and 1974, and mostly come from one review (Leonas, Sov. Phys. Usp. 15, 266 (1973)). At the middles of those curves, from 0.4 to 78 eV, r²SCAN's closest approach is off by a mean 5.4% (the mark was 5%, the signed mean is +3.7% and the worst 13%), CCSD(T)'s by 5.4% and the ZBL formula's by 9.7%. In its changes between pairs, of a mean 0.61 Å, r²SCAN is off by 21% (the mark was a third), with the right sign in 219 of the 222 over 0.1 Å. Other pairs are unchecked."}], "members": [{"member": "H", "r²SCAN": 0.519, "LDA": 0.518, "PBE0": 0.519, "ωB97M-V": 0.519, "Hartree–Fock": 0.522, "MP2": 0.519, "CCSD(T)": 0.519}, {"member": "He", "r²SCAN": 0.639, "LDA": 0.635, "PBE0": 0.638, "ωB97M-V": 0.637, "Hartree–Fock": 0.643, "MP2": 0.637, "CCSD(T)": 0.637}, {"member": "Li", "r²SCAN": 0.713, "LDA": 0.707, "PBE0": 0.712, "ωB97M-V": 0.711, "Hartree–Fock": 0.72, "MP2": 0.712, "CCSD(T)": 0.711}, {"member": "Be", "r²SCAN": 0.764, "LDA": 0.757, "PBE0": 0.763, "ωB97M-V": 0.763, "Hartree–Fock": 0.771, "MP2": 0.763, "CCSD(T)": 0.764}, {"member": "B", "r²SCAN": 0.791, "LDA": 0.784, "PBE0": 0.79, "ωB97M-V": 0.79, "Hartree–Fock": 0.798, "MP2": 0.79, "CCSD(T)": 0.792}, {"member": "C", "r²SCAN": 0.808, "LDA": 0.802, "PBE0": 0.807, "ωB97M-V": 0.807, "Hartree–Fock": 0.813, "MP2": 0.808, "CCSD(T)": 0.809}, {"member": "N", "r²SCAN": 0.817, "LDA": 0.812, "PBE0": 0.816, "ωB97M-V": 0.816, "Hartree–Fock": 0.824, "MP2": 0.817, "CCSD(T)": 0.818}, {"member": "O", "r²SCAN": 0.827, "LDA": 0.821, "PBE0": 0.826, "ωB97M-V": 0.826, "Hartree–Fock": 0.832, "MP2": 0.826, "CCSD(T)": 0.827}, {"member": "F", "r²SCAN": 0.852, "LDA": 0.845, "PBE0": 0.85, "ωB97M-V": 0.85, "Hartree–Fock": 0.857, "MP2": 0.85, "CCSD(T)": 0.851}, {"member": "Na", "r²SCAN": 0.958, "LDA": 0.949, "PBE0": 0.956, "ωB97M-V": 0.955, "Hartree–Fock": 0.968, "MP2": 0.957, "CCSD(T)": 0.956}, {"member": "Mg", "r²SCAN": 0.993, "LDA": 0.985, "PBE0": 0.992, "ωB97M-V": 0.992, "Hartree–Fock": 1.004, "MP2": 0.992, "CCSD(T)": 0.993}, {"member": "Al", "r²SCAN": 1.007, "LDA": 0.999, "PBE0": 1.006, "ωB97M-V": 1.006, "Hartree–Fock": 1.018, "MP2": 1.006, "CCSD(T)": 1.007}, {"member": "Si", "r²SCAN": 1.011, "LDA": 1.002, "PBE0": 1.01, "ωB97M-V": 1.009, "Hartree–Fock": 1.023, "MP2": 1.009, "CCSD(T)": 1.011}, {"member": "P", "r²SCAN": 1.017, "LDA": 1.008, "PBE0": 1.016, "ωB97M-V": 1.015, "Hartree–Fock": 1.03, "MP2": 1.017, "CCSD(T)": 1.019}, {"member": "S", "r²SCAN": 1.021, "LDA": 1.012, "PBE0": 1.02, "ωB97M-V": 1.02, "Hartree–Fock": 1.035, "MP2": 1.018, "CCSD(T)": 1.022}, {"member": "Cl", "r²SCAN": 1.032, "LDA": 1.023, "PBE0": 1.031, "ωB97M-V": 1.031, "Hartree–Fock": 1.046, "MP2": 1.03, "CCSD(T)": 1.033}, {"member": "Ar", "r²SCAN": 1.052, "LDA": 1.043, "PBE0": 1.051, "ωB97M-V": 1.053, "Hartree–Fock": 1.066, "MP2": 1.051, "CCSD(T)": 1.054}, {"member": "K", "r²SCAN": 1.052, "LDA": 1.043, "PBE0": 1.052, "ωB97M-V": 1.053, "Hartree–Fock": 1.07, "MP2": 1.052, "CCSD(T)": 1.055}, {"member": "Ca", "r²SCAN": 1.041, "LDA": 1.033, "PBE0": 1.041, "ωB97M-V": 1.043, "Hartree–Fock": 1.06, "MP2": 1.041, "CCSD(T)": 1.045}, {"member": "Sc", "r²SCAN": 1.022, "LDA": 1.014, "PBE0": 1.022, "ωB97M-V": 1.023, "Hartree–Fock": 1.04, "MP2": 1.019, "CCSD(T)": 1.025}, {"member": "Ti", "r²SCAN": 1.003, "LDA": 0.994, "PBE0": 1.003, "ωB97M-V": 1.004, "Hartree–Fock": 1.021, "MP2": 0.998, "CCSD(T)": 1.004}, {"member": "Cr", "r²SCAN": 0.99, "LDA": 0.982, "PBE0": 0.989, "ωB97M-V": 0.989, "Hartree–Fock": 1.004, "MP2": 0.983, "CCSD(T)": 0.988}, {"member": "Mn", "r²SCAN": 0.991, "LDA": 0.983, "PBE0": 0.991, "ωB97M-V": 0.992, "Hartree–Fock": 1.008, "MP2": 0.985, "CCSD(T)": 0.992}, {"member": "Fe", "r²SCAN": 0.994, "LDA": 0.987, "PBE0": 0.995, "ωB97M-V": 0.995, "Hartree–Fock": 1.01, "MP2": 0.988, "CCSD(T)": 0.995}, {"member": "Co", "r²SCAN": 1.001, "LDA": 0.994, "PBE0": 1.002, "ωB97M-V": 1.002, "Hartree–Fock": 1.016, "MP2": 0.997, "CCSD(T)": 1.002}, {"member": "Ni", "r²SCAN": 1.014, "LDA": 1.008, "PBE0": 1.014, "ωB97M-V": 1.015, "Hartree–Fock": 1.025, "MP2": 1.012, "CCSD(T)": 1.014}, {"member": "Cu", "r²SCAN": 1.036, "LDA": 1.031, "PBE0": 1.036, "ωB97M-V": 1.036, "Hartree–Fock": 1.043, "MP2": 1.037, "CCSD(T)": 1.037}, {"member": "Zn", "r²SCAN": 1.065, "LDA": 1.059, "PBE0": 1.066, "ωB97M-V": 1.066, "Hartree–Fock": 1.075, "MP2": 1.065, "CCSD(T)": 1.067}, {"member": "Ga", "r²SCAN": 1.081, "LDA": 1.074, "PBE0": 1.081, "ωB97M-V": 1.081, "Hartree–Fock": 1.094, "MP2": 1.078, "CCSD(T)": 1.081}, {"member": "Ge", "r²SCAN": 1.094, "LDA": 1.086, "PBE0": 1.094, "ωB97M-V": 1.094, "Hartree–Fock": 1.109, "MP2": 1.091, "CCSD(T)": 1.094}, {"member": "As", "r²SCAN": 1.11, "LDA": 1.1, "PBE0": 1.109, "ωB97M-V": 1.109, "Hartree–Fock": 1.125, "MP2": 1.107, "CCSD(T)": 1.11}, {"member": "Se", "r²SCAN": 1.123, "LDA": 1.114, "PBE0": 1.123, "ωB97M-V": 1.123, "Hartree–Fock": 1.138, "MP2": 1.119, "CCSD(T)": 1.123}, {"member": "Br", "r²SCAN": 1.14, "LDA": 1.131, "PBE0": 1.139, "ωB97M-V": 1.14, "Hartree–Fock": 1.156, "MP2": 1.136, "CCSD(T)": 1.14}, {"member": "Kr", "r²SCAN": 1.163, "LDA": 1.153, "PBE0": 1.162, "ωB97M-V": 1.163, "Hartree–Fock": 1.178, "MP2": 1.159, "CCSD(T)": 1.163}, {"member": "Rb", "r²SCAN": 1.164, "LDA": 1.155, "PBE0": 1.164, "ωB97M-V": 1.165, "Hartree–Fock": 1.18, "MP2": 1.162, "CCSD(T)": 1.166}, {"member": "Sr", "r²SCAN": 1.155, "LDA": 1.147, "PBE0": 1.155, "ωB97M-V": 1.157, "Hartree–Fock": 1.172, "MP2": 1.154, "CCSD(T)": 1.158}, {"member": "Y", "r²SCAN": 1.138, "LDA": 1.131, "PBE0": 1.138, "ωB97M-V": 1.139, "Hartree–Fock": 1.154, "MP2": 1.136, "CCSD(T)": 1.141}, {"member": "Zr", "r²SCAN": 1.12, "LDA": 1.112, "PBE0": 1.119, "ωB97M-V": 1.119, "Hartree–Fock": 1.134, "MP2": 1.116, "CCSD(T)": 1.121}, {"member": "Nb", "r²SCAN": 1.111, "LDA": 1.103, "PBE0": 1.11, "ωB97M-V": 1.11, "Hartree–Fock": 1.123, "MP2": 1.107, "CCSD(T)": 1.111}, {"member": "Mo", "r²SCAN": 1.108, "LDA": 1.1, "PBE0": 1.107, "ωB97M-V": 1.106, "Hartree–Fock": 1.12, "MP2": 1.105, "CCSD(T)": 1.108}, {"member": "Tc", "r²SCAN": 1.107, "LDA": 1.1, "PBE0": 1.106, "ωB97M-V": 1.106, "Hartree–Fock": 1.119, "MP2": 1.104, "CCSD(T)": 1.108}, {"member": "Ru", "r²SCAN": 1.112, "LDA": 1.105, "PBE0": 1.111, "ωB97M-V": 1.111, "Hartree–Fock": 1.122, "MP2": 1.108, "CCSD(T)": 1.112}, {"member": "Rh", "r²SCAN": 1.12, "LDA": 1.113, "PBE0": 1.119, "ωB97M-V": 1.12, "Hartree–Fock": 1.129, "MP2": 1.117, "CCSD(T)": 1.12}, {"member": "Pd", "r²SCAN": 1.136, "LDA": 1.13, "PBE0": 1.136, "ωB97M-V": 1.137, "Hartree–Fock": 1.142, "MP2": 1.135, "CCSD(T)": 1.136}, {"member": "Ag", "r²SCAN": 1.16, "LDA": 1.153, "PBE0": 1.159, "ωB97M-V": 1.159, "Hartree–Fock": 1.168, "MP2": 1.158, "CCSD(T)": 1.16}, {"member": "Cd", "r²SCAN": 1.186, "LDA": 1.178, "PBE0": 1.185, "ωB97M-V": 1.184, "Hartree–Fock": 1.196, "MP2": 1.184, "CCSD(T)": 1.186}, {"member": "In", "r²SCAN": 1.203, "LDA": 1.193, "PBE0": 1.201, "ωB97M-V": 1.201, "Hartree–Fock": 1.216, "MP2": 1.199, "CCSD(T)": 1.203}, {"member": "Sn", "r²SCAN": 1.213, "LDA": 1.203, "PBE0": 1.212, "ωB97M-V": 1.211, "Hartree–Fock": 1.229, "MP2": 1.209, "CCSD(T)": 1.213}, {"member": "Sb", "r²SCAN": 1.225, "LDA": 1.214, "PBE0": 1.224, "ωB97M-V": 1.224, "Hartree–Fock": 1.243, "MP2": 1.222, "CCSD(T)": 1.225}, {"member": "Te", "r²SCAN": 1.236, "LDA": 1.224, "PBE0": 1.235, "ωB97M-V": 1.235, "Hartree–Fock": 1.253, "MP2": 1.231, "CCSD(T)": 1.235}, {"member": "I", "r²SCAN": 1.248, "LDA": 1.238, "PBE0": 1.248, "ωB97M-V": 1.249, "Hartree–Fock": 1.265, "MP2": 1.245, "CCSD(T)": 1.249}, {"member": "Xe", "r²SCAN": 1.264, "LDA": 1.254, "PBE0": 1.264, "ωB97M-V": 1.265, "Hartree–Fock": 1.282, "MP2": 1.262, "CCSD(T)": 1.267}, {"member": "Cs", "r²SCAN": 1.256, "LDA": 1.246, "PBE0": 1.256, "ωB97M-V": 1.257, "Hartree–Fock": 1.278, "MP2": 1.256, "CCSD(T)": 1.26}, {"member": "Ba", "r²SCAN": 1.236, "LDA": 1.227, "PBE0": 1.237, "ωB97M-V": 1.238, "Hartree–Fock": 1.26, "MP2": 1.238, "CCSD(T)": 1.243}, {"member": "La", "r²SCAN": 1.207, "LDA": 1.197, "PBE0": 1.208, "ωB97M-V": 1.208, "Hartree–Fock": 1.233, "MP2": 1.208, "CCSD(T)": 1.214}, {"member": "Lu", "r²SCAN": 1.147, "LDA": 1.141, "PBE0": 1.149, "ωB97M-V": 1.15, "Hartree–Fock": 1.165, "MP2": 1.139, "CCSD(T)": 1.148}, {"member": "Hf", "r²SCAN": 1.144, "LDA": 1.137, "PBE0": 1.144, "ωB97M-V": 1.145, "Hartree–Fock": 1.16}, {"member": "Ta", "r²SCAN": 1.143, "LDA": 1.136, "PBE0": 1.143, "ωB97M-V": 1.144, "Hartree–Fock": 1.156}, {"member": "W", "r²SCAN": 1.146, "LDA": 1.138, "PBE0": 1.145, "ωB97M-V": 1.145, "Hartree–Fock": 1.158}, {"member": "Re", "r²SCAN": 1.151, "LDA": 1.144, "PBE0": 1.151, "ωB97M-V": 1.151, "Hartree–Fock": 1.164, "MP2": 1.146, "CCSD(T)": 1.151}, {"member": "Os", "r²SCAN": 1.158, "LDA": 1.151, "PBE0": 1.157, "ωB97M-V": 1.158, "Hartree–Fock": 1.169, "MP2": 1.152, "CCSD(T)": 1.158}, {"member": "Ir", "r²SCAN": 1.168, "LDA": 1.161, "PBE0": 1.167, "ωB97M-V": 1.167, "Hartree–Fock": 1.177, "MP2": 1.163, "CCSD(T)": 1.167}, {"member": "Pt", "r²SCAN": 1.182, "LDA": 1.175, "PBE0": 1.181, "ωB97M-V": 1.182, "Hartree–Fock": 1.19, "MP2": 1.178, "CCSD(T)": 1.181}, {"member": "Au", "r²SCAN": 1.205, "LDA": 1.198, "PBE0": 1.204, "ωB97M-V": 1.205, "Hartree–Fock": 1.213}, {"member": "Hg", "r²SCAN": 1.233, "LDA": 1.225, "PBE0": 1.231, "ωB97M-V": 1.231, "Hartree–Fock": 1.241, "MP2": 1.231, "CCSD(T)": 1.234}, {"member": "Tl", "r²SCAN": 1.25, "LDA": 1.24, "PBE0": 1.248, "ωB97M-V": 1.248, "Hartree–Fock": 1.262, "MP2": 1.248, "CCSD(T)": 1.25}, {"member": "Pb", "r²SCAN": 1.262, "LDA": 1.251, "PBE0": 1.26, "ωB97M-V": 1.26, "Hartree–Fock": 1.277, "MP2": 1.258, "CCSD(T)": 1.261}, {"member": "Bi", "r²SCAN": 1.276, "LDA": 1.264, "PBE0": 1.274, "ωB97M-V": 1.274, "Hartree–Fock": 1.292, "MP2": 1.272, "CCSD(T)": 1.275}], "agreement": {"margin": 0.005, "all methods but Hartree–Fock": {"on_each_member's_sign": {"agree": 68, "disagree": 0}, "on_each_pair's_order": {"agree": 2201, "disagree": 0, "too_close_to_tell": 77}}, "all methods": {"on_each_member's_sign": {"agree": 68, "disagree": 0}, "on_each_pair's_order": {"agree": 2185, "disagree": 0, "too_close_to_tell": 93}}, "LDA against r²SCAN": {"on_each_member's_sign": {"agree": 68, "disagree": 0}, "on_each_pair's_order": {"agree": 2210, "disagree": 0, "too_close_to_tell": 68}, "mean_difference": -0.00793, "mean_absolute_difference_as_percent_of_the_mean_size": 0.7, "mean_absolute_difference_in_changes_between_members_as_percent_of_their_mean_size": 1.2}, "PBE0 against r²SCAN": {"on_each_member's_sign": {"agree": 68, "disagree": 0}, "on_each_pair's_order": {"agree": 2212, "disagree": 0, "too_close_to_tell": 66}, "mean_difference": -0.000603, "mean_absolute_difference_as_percent_of_the_mean_size": 0.1, "mean_absolute_difference_in_changes_between_members_as_percent_of_their_mean_size": 0.5}, "ωB97M-V against r²SCAN": {"on_each_member's_sign": {"agree": 68, "disagree": 0}, "on_each_pair's_order": {"agree": 2209, "disagree": 0, "too_close_to_tell": 69}, "mean_difference": -0.000324, "mean_absolute_difference_as_percent_of_the_mean_size": 0.1, "mean_absolute_difference_in_changes_between_members_as_percent_of_their_mean_size": 0.9}, "MP2 against r²SCAN": {"on_each_member's_sign": {"agree": 64, "disagree": 0}, "on_each_pair's_order": {"agree": 1957, "disagree": 0, "too_close_to_tell": 59}, "mean_difference": -0.00252, "mean_absolute_difference_as_percent_of_the_mean_size": 0.2, "mean_absolute_difference_in_changes_between_members_as_percent_of_their_mean_size": 1.4}, "CCSD(T) against r²SCAN": {"on_each_member's_sign": {"agree": 64, "disagree": 0}, "on_each_pair's_order": {"agree": 1961, "disagree": 0, "too_close_to_tell": 55}, "mean_difference": 0.000719, "mean_absolute_difference_as_percent_of_the_mean_size": 0.1, "mean_absolute_difference_in_changes_between_members_as_percent_of_their_mean_size": 1.0}, "Hartree–Fock against r²SCAN": {"on_each_member's_sign": {"agree": 68, "disagree": 0}, "on_each_pair's_order": {"agree": 2194, "disagree": 0, "too_close_to_tell": 84}, "mean_difference": 0.0128, "mean_absolute_difference_as_percent_of_the_mean_size": 1.2, "mean_absolute_difference_in_changes_between_members_as_percent_of_their_mean_size": 3.2}}}, {"quantity": "the closest approach at 100 eV less the ZBL formula's, in % of that", "methods_and_checks": [{"for": ["H", "He", "Li", "Be", "B", "C", "N", "O", "F", "Na", "Mg", "Al", "Si", "P", "S", "Cl", "Ar", "K", "Ca", "Sc", "Ti", "Cr", "Mn", "Fe", "Co", "Ni", "Cu", "Zn", "Ga", "Ge", "As", "Se", "Br", "Kr", "Rb", "Sr", "Y", "Zr", "Nb", "Mo", "Ru", "Rh", "Pd", "Ag", "Cd", "In", "Sn", "Sb", "Te", "I", "Xe", "Cs", "Ba", "La", "Lu", "Hf", "Ta", "W", "Re", "Os", "Ir", "Pt", "Au", "Hg", "Tl", "Pb", "Bi"], "about": "All-electron calculations in PySCF, spin-unrestricted, with scalar relativity (spin-free X2C), Gaussian nuclei, density fitting and no spin–orbit coupling. The basis is Dyall's uncontracted all-electron triple-zeta one, to which we added even-tempered diffuse functions, and d and f functions in its gaps. It has no counterpoise correction. Of the functionals, r²SCAN is the main one, and only ωB97M-V has a term for dispersion. At each distance r²SCAN searched the spins and the numbers of filled σ, π, δ and φ orbitals, in the like double-zeta basis, with real orbitals and the symmetry C2v. It moved one electron at a time, tried the neighbouring distances' configurations and orbitals, and tried opposite spins on the two atoms. The other methods ranked up to twelve of its configurations within 2 eV of its lowest, in that basis. Its own lowest few and each of theirs were then run in the triple-zeta basis, where each method gives its lowest. They all start from r²SCAN's orbitals, so they can miss a state that it puts higher or lacks, as where Hartree–Fock would part the two spins further, or slide into another of the same symmetry. No solution's stability was tested, so one may be a saddle point, and too high. For each free atom, up to eight within 2 eV were run in every method. A d-block atom was also run from every high-spin filling of its s and d orbitals, and of their hybrids. Under about 100 eV, Hartree–Fock then made a like search of its own for the pair, and gives the lower of its two results. MP2 and CCSD(T) weren't run on that search's states. The turning point of a head-on collision with that energy in the centre-of-mass frame, by interpolating each method's energies. MP2 and CCSD(T) freeze the inner shells of heavy pairs. Hartree–Fock has no correlation, so it's also tallied apart. Pairs of noble gases missed our check against 26 curves of 14 pairs, which were fitted to the scattering of fast beams between 1954 and 1974, and mostly come from one review (Leonas, Sov. Phys. Usp. 15, 266 (1973)). At the middles of those curves, from 0.4 to 78 eV, r²SCAN's closest approach is off by a mean 5.4% (the mark was 5%, the signed mean is +3.7% and the worst 13%), CCSD(T)'s by 5.4% and the ZBL formula's by 9.7%. In its changes between pairs, of a mean 0.61 Å, r²SCAN is off by 21% (the mark was a third), with the right sign in 219 of the 222 over 0.1 Å. Other pairs are unchecked."}, {"for": ["Tc"], "about": "All-electron calculations in PySCF, spin-unrestricted, with scalar relativity (spin-free X2C), Gaussian nuclei, density fitting and no spin–orbit coupling. The basis is Dyall's uncontracted all-electron triple-zeta one, to which we added even-tempered diffuse functions, and d and f functions in its gaps. It has no counterpoise correction. Of the functionals, r²SCAN is the main one, and only ωB97M-V has a term for dispersion. At each distance r²SCAN searched the spins and the numbers of filled σ, π, δ and φ orbitals, in the like double-zeta basis, with real orbitals and the symmetry C2v. It moved one electron at a time, tried the neighbouring distances' configurations and orbitals, and tried opposite spins on the two atoms. The other methods ranked up to twelve of its configurations within 2 eV of its lowest, in that basis. Its own lowest few and each of theirs were then run in the triple-zeta basis, where each method gives its lowest. They all start from r²SCAN's orbitals, so they can miss a state that it puts higher or lacks, as where Hartree–Fock would part the two spins further, or slide into another of the same symmetry. No solution's stability was tested, so one may be a saddle point, and too high. For each free atom, up to eight within 2 eV were run in every method. A d-block atom was also run from every high-spin filling of its s and d orbitals, and of their hybrids. Under about 100 eV, Hartree–Fock then made a like search of its own for the pair, and gives the lower of its two results. MP2 and CCSD(T) weren't run on that search's states. Since r²SCAN doesn't keep Tc's d⁵s², every method, with MP2 and CCSD(T), was also run under about 15 eV from the free atoms' Hartree–Fock orbitals, with Tc in that state and any spins opposed, and gives its lowest result. The turning point of a head-on collision with that energy in the centre-of-mass frame, by interpolating each method's energies. MP2 and CCSD(T) freeze the inner shells of heavy pairs. Hartree–Fock has no correlation, so it's also tallied apart. Pairs of noble gases missed our check against 26 curves of 14 pairs, which were fitted to the scattering of fast beams between 1954 and 1974, and mostly come from one review (Leonas, Sov. Phys. Usp. 15, 266 (1973)). At the middles of those curves, from 0.4 to 78 eV, r²SCAN's closest approach is off by a mean 5.4% (the mark was 5%, the signed mean is +3.7% and the worst 13%), CCSD(T)'s by 5.4% and the ZBL formula's by 9.7%. In its changes between pairs, of a mean 0.61 Å, r²SCAN is off by 21% (the mark was a third), with the right sign in 219 of the 222 over 0.1 Å. Other pairs are unchecked."}], "members": [{"member": "H", "r²SCAN": -2.1, "LDA": -2.3, "PBE0": -2.1, "ωB97M-V": -2.2, "Hartree–Fock": -1.6, "MP2": -2.1, "CCSD(T)": -2.1}, {"member": "He", "r²SCAN": -2.1, "LDA": -2.7, "PBE0": -2.3, "ωB97M-V": -2.4, "Hartree–Fock": -1.4, "MP2": -2.3, "CCSD(T)": -2.3}, {"member": "Li", "r²SCAN": -1.9, "LDA": -2.8, "PBE0": -2.1, "ωB97M-V": -2.2, "Hartree–Fock": -1.0, "MP2": -2.1, "CCSD(T)": -2.1}, {"member": "Be", "r²SCAN": -2.2, "LDA": -3.0, "PBE0": -2.3, "ωB97M-V": -2.3, "Hartree–Fock": -1.2, "MP2": -2.2, "CCSD(T)": -2.1}, {"member": "B", "r²SCAN": -3.8, "LDA": -4.6, "PBE0": -3.9, "ωB97M-V": -3.9, "Hartree–Fock": -3.0, "MP2": -3.9, "CCSD(T)": -3.7}, {"member": "C", "r²SCAN": -5.7, "LDA": -6.3, "PBE0": -5.8, "ωB97M-V": -5.8, "Hartree–Fock": -5.0, "MP2": -5.6, "CCSD(T)": -5.5}, {"member": "N", "r²SCAN": -7.6, "LDA": -8.2, "PBE0": -7.7, "ωB97M-V": -7.7, "Hartree–Fock": -6.9, "MP2": -7.7, "CCSD(T)": -7.6}, {"member": "O", "r²SCAN": -9.1, "LDA": -9.7, "PBE0": -9.2, "ωB97M-V": -9.2, "Hartree–Fock": -8.5, "MP2": -9.2, "CCSD(T)": -9.1}, {"member": "F", "r²SCAN": -8.5, "LDA": -9.2, "PBE0": -8.7, "ωB97M-V": -8.7, "Hartree–Fock": -8.0, "MP2": -8.7, "CCSD(T)": -8.6}, {"member": "Na", "r²SCAN": -1.0, "LDA": -2.0, "PBE0": -1.2, "ωB97M-V": -1.3, "Hartree–Fock": 0.0, "MP2": -1.1, "CCSD(T)": -1.2}, {"member": "Mg", "r²SCAN": 1.0, "LDA": 0.2, "PBE0": 0.9, "ωB97M-V": 0.9, "Hartree–Fock": 2.1, "MP2": 0.9, "CCSD(T)": 1.0}, {"member": "Al", "r²SCAN": 0.9, "LDA": 0.1, "PBE0": 0.8, "ωB97M-V": 0.8, "Hartree–Fock": 2.1, "MP2": 0.8, "CCSD(T)": 0.9}, {"member": "Si", "r²SCAN": 0.0, "LDA": -0.8, "PBE0": -0.1, "ωB97M-V": -0.1, "Hartree–Fock": 1.3, "MP2": -0.2, "CCSD(T)": 0.0}, {"member": "P", "r²SCAN": -0.6, "LDA": -1.4, "PBE0": -0.7, "ωB97M-V": -0.7, "Hartree–Fock": 0.7, "MP2": -0.6, "CCSD(T)": -0.4}, {"member": "S", "r²SCAN": -1.3, "LDA": -2.2, "PBE0": -1.4, "ωB97M-V": -1.4, "Hartree–Fock": 0.1, "MP2": -1.5, "CCSD(T)": -1.2}, {"member": "Cl", "r²SCAN": -1.2, "LDA": -2.1, "PBE0": -1.3, "ωB97M-V": -1.3, "Hartree–Fock": 0.1, "MP2": -1.4, "CCSD(T)": -1.1}, {"member": "Ar", "r²SCAN": -0.2, "LDA": -1.1, "PBE0": -0.3, "ωB97M-V": -0.2, "Hartree–Fock": 1.1, "MP2": -0.3, "CCSD(T)": 0.0}, {"member": "K", "r²SCAN": -1.1, "LDA": -1.9, "PBE0": -1.1, "ωB97M-V": -1.0, "Hartree–Fock": 0.6, "MP2": -1.1, "CCSD(T)": -0.8}, {"member": "Ca", "r²SCAN": -3.0, "LDA": -3.7, "PBE0": -2.9, "ωB97M-V": -2.8, "Hartree–Fock": -1.2, "MP2": -2.9, "CCSD(T)": -2.6}, {"member": "Sc", "r²SCAN": -5.5, "LDA": -6.2, "PBE0": -5.5, "ωB97M-V": -5.4, "Hartree–Fock": -3.8, "MP2": -5.7, "CCSD(T)": -5.2}, {"member": "Ti", "r²SCAN": -7.9, "LDA": -8.7, "PBE0": -7.9, "ωB97M-V": -7.8, "Hartree–Fock": -6.2, "MP2": -8.4, "CCSD(T)": -7.7}, {"member": "Cr", "r²SCAN": -10.3, "LDA": -11.0, "PBE0": -10.3, "ωB97M-V": -10.4, "Hartree–Fock": -9.0, "MP2": -10.9, "CCSD(T)": -10.4}, {"member": "Mn", "r²SCAN": -10.7, "LDA": -11.4, "PBE0": -10.7, "ωB97M-V": -10.7, "Hartree–Fock": -9.2, "MP2": -11.2, "CCSD(T)": -10.6}, {"member": "Fe", "r²SCAN": -11.0, "LDA": -11.6, "PBE0": -10.9, "ωB97M-V": -10.9, "Hartree–Fock": -9.6, "MP2": -11.5, "CCSD(T)": -10.9}, {"member": "Co", "r²SCAN": -10.8, "LDA": -11.4, "PBE0": -10.8, "ωB97M-V": -10.7, "Hartree–Fock": -9.5, "MP2": -11.2, "CCSD(T)": -10.8}, {"member": "Ni", "r²SCAN": -10.2, "LDA": -10.7, "PBE0": -10.2, "ωB97M-V": -10.1, "Hartree–Fock": -9.2, "MP2": -10.3, "CCSD(T)": -10.1}, {"member": "Cu", "r²SCAN": -8.7, "LDA": -9.1, "PBE0": -8.7, "ωB97M-V": -8.7, "Hartree–Fock": -8.0, "MP2": -8.5, "CCSD(T)": -8.6}, {"member": "Zn", "r²SCAN": -6.6, "LDA": -7.1, "PBE0": -6.5, "ωB97M-V": -6.5, "Hartree–Fock": -5.7, "MP2": -6.6, "CCSD(T)": -6.4}, {"member": "Ga", "r²SCAN": -5.6, "LDA": -6.2, "PBE0": -5.6, "ωB97M-V": -5.6, "Hartree–Fock": -4.5, "MP2": -5.8, "CCSD(T)": -5.6}, {"member": "Ge", "r²SCAN": -4.9, "LDA": -5.6, "PBE0": -4.9, "ωB97M-V": -4.9, "Hartree–Fock": -3.6, "MP2": -5.2, "CCSD(T)": -4.9}, {"member": "As", "r²SCAN": -3.9, "LDA": -4.7, "PBE0": -4.0, "ωB97M-V": -4.0, "Hartree–Fock": -2.7, "MP2": -4.2, "CCSD(T)": -3.9}, {"member": "Se", "r²SCAN": -3.2, "LDA": -4.0, "PBE0": -3.2, "ωB97M-V": -3.2, "Hartree–Fock": -1.9, "MP2": -3.5, "CCSD(T)": -3.2}, {"member": "Br", "r²SCAN": -2.1, "LDA": -2.9, "PBE0": -2.2, "ωB97M-V": -2.1, "Hartree–Fock": -0.8, "MP2": -2.5, "CCSD(T)": -2.1}, {"member": "Kr", "r²SCAN": -0.5, "LDA": -1.3, "PBE0": -0.6, "ωB97M-V": -0.5, "Hartree–Fock": 0.8, "MP2": -0.8, "CCSD(T)": -0.5}, {"member": "Rb", "r²SCAN": -0.8, "LDA": -1.5, "PBE0": -0.8, "ωB97M-V": -0.7, "Hartree–Fock": 0.6, "MP2": -0.9, "CCSD(T)": -0.6}, {"member": "Sr", "r²SCAN": -1.9, "LDA": -2.6, "PBE0": -1.9, "ωB97M-V": -1.8, "Hartree–Fock": -0.5, "MP2": -2.0, "CCSD(T)": -1.6}, {"member": "Y", "r²SCAN": -3.7, "LDA": -4.3, "PBE0": -3.7, "ωB97M-V": -3.6, "Hartree–Fock": -2.4, "MP2": -3.8, "CCSD(T)": -3.5}, {"member": "Zr", "r²SCAN": -5.5, "LDA": -6.2, "PBE0": -5.6, "ωB97M-V": -5.6, "Hartree–Fock": -4.3, "MP2": -5.9, "CCSD(T)": -5.4}, {"member": "Nb", "r²SCAN": -6.6, "LDA": -7.2, "PBE0": -6.7, "ωB97M-V": -6.7, "Hartree–Fock": -5.5, "MP2": -6.9, "CCSD(T)": -6.6}, {"member": "Mo", "r²SCAN": -7.1, "LDA": -7.8, "PBE0": -7.2, "ωB97M-V": -7.3, "Hartree–Fock": -6.1, "MP2": -7.4, "CCSD(T)": -7.2}, {"member": "Tc", "r²SCAN": -7.5, "LDA": -8.1, "PBE0": -7.6, "ωB97M-V": -7.6, "Hartree–Fock": -6.5, "MP2": -7.8, "CCSD(T)": -7.4}, {"member": "Ru", "r²SCAN": -7.3, "LDA": -7.9, "PBE0": -7.4, "ωB97M-V": -7.4, "Hartree–Fock": -6.5, "MP2": -7.6, "CCSD(T)": -7.4}, {"member": "Rh", "r²SCAN": -6.9, "LDA": -7.5, "PBE0": -7.0, "ωB97M-V": -7.0, "Hartree–Fock": -6.2, "MP2": -7.2, "CCSD(T)": -6.9}, {"member": "Pd", "r²SCAN": -5.9, "LDA": -6.3, "PBE0": -5.9, "ωB97M-V": -5.8, "Hartree–Fock": -5.3, "MP2": -6.0, "CCSD(T)": -5.9}, {"member": "Ag", "r²SCAN": -4.2, "LDA": -4.7, "PBE0": -4.2, "ωB97M-V": -4.2, "Hartree–Fock": -3.4, "MP2": -4.3, "CCSD(T)": -4.1}, {"member": "Cd", "r²SCAN": -2.3, "LDA": -2.9, "PBE0": -2.4, "ωB97M-V": -2.4, "Hartree–Fock": -1.4, "MP2": -2.4, "CCSD(T)": -2.2}, {"member": "In", "r²SCAN": -1.1, "LDA": -1.9, "PBE0": -1.2, "ωB97M-V": -1.3, "Hartree–Fock": 0.0, "MP2": -1.4, "CCSD(T)": -1.1}, {"member": "Sn", "r²SCAN": -0.5, "LDA": -1.4, "PBE0": -0.6, "ωB97M-V": -0.7, "Hartree–Fock": 0.8, "MP2": -0.9, "CCSD(T)": -0.5}, {"member": "Sb", "r²SCAN": 0.2, "LDA": -0.7, "PBE0": 0.1, "ωB97M-V": 0.1, "Hartree–Fock": 1.7, "MP2": 0.0, "CCSD(T)": 0.2}, {"member": "Te", "r²SCAN": 0.9, "LDA": -0.1, "PBE0": 0.8, "ωB97M-V": 0.8, "Hartree–Fock": 2.3, "MP2": 0.4, "CCSD(T)": 0.8}, {"member": "I", "r²SCAN": 1.7, "LDA": 0.8, "PBE0": 1.6, "ωB97M-V": 1.7, "Hartree–Fock": 3.0, "MP2": 1.3, "CCSD(T)": 1.7}, {"member": "Xe", "r²SCAN": 2.7, "LDA": 1.8, "PBE0": 2.7, "ωB97M-V": 2.8, "Hartree–Fock": 4.2, "MP2": 2.6, "CCSD(T)": 2.9}, {"member": "Cs", "r²SCAN": 1.8, "LDA": 1.0, "PBE0": 1.8, "ωB97M-V": 1.9, "Hartree–Fock": 3.6, "MP2": 1.8, "CCSD(T)": 2.2}, {"member": "Ba", "r²SCAN": 0.0, "LDA": -0.7, "PBE0": 0.1, "ωB97M-V": 0.2, "Hartree–Fock": 1.9, "MP2": 0.2, "CCSD(T)": 0.5}, {"member": "La", "r²SCAN": -2.6, "LDA": -3.4, "PBE0": -2.5, "ωB97M-V": -2.5, "Hartree–Fock": -0.5, "MP2": -2.5, "CCSD(T)": -2.0}, {"member": "Lu", "r²SCAN": -9.7, "LDA": -10.2, "PBE0": -9.6, "ωB97M-V": -9.5, "Hartree–Fock": -8.3, "MP2": -10.3, "CCSD(T)": -9.6}, {"member": "Hf", "r²SCAN": -10.1, "LDA": -10.7, "PBE0": -10.1, "ωB97M-V": -10.0, "Hartree–Fock": -8.9}, {"member": "Ta", "r²SCAN": -10.3, "LDA": -10.9, "PBE0": -10.3, "ωB97M-V": -10.2, "Hartree–Fock": -9.3}, {"member": "W", "r²SCAN": -10.2, "LDA": -10.8, "PBE0": -10.3, "ωB97M-V": -10.3, "Hartree–Fock": -9.2}, {"member": "Re", "r²SCAN": -9.9, "LDA": -10.5, "PBE0": -9.9, "ωB97M-V": -9.9, "Hartree–Fock": -8.9, "MP2": -10.3, "CCSD(T)": -9.9}, {"member": "Os", "r²SCAN": -9.5, "LDA": -10.1, "PBE0": -9.6, "ωB97M-V": -9.5, "Hartree–Fock": -8.7, "MP2": -10.0, "CCSD(T)": -9.6}, {"member": "Ir", "r²SCAN": -8.9, "LDA": -9.4, "PBE0": -8.9, "ωB97M-V": -8.9, "Hartree–Fock": -8.1, "MP2": -9.2, "CCSD(T)": -8.9}, {"member": "Pt", "r²SCAN": -7.9, "LDA": -8.4, "PBE0": -7.9, "ωB97M-V": -7.9, "Hartree–Fock": -7.3, "MP2": -8.2, "CCSD(T)": -8.0}, {"member": "Au", "r²SCAN": -6.3, "LDA": -6.8, "PBE0": -6.3, "ωB97M-V": -6.3, "Hartree–Fock": -5.6}, {"member": "Hg", "r²SCAN": -4.2, "LDA": -4.8, "PBE0": -4.3, "ωB97M-V": -4.3, "Hartree–Fock": -3.6, "MP2": -4.3, "CCSD(T)": -4.1}, {"member": "Tl", "r²SCAN": -3.0, "LDA": -3.8, "PBE0": -3.1, "ωB97M-V": -3.2, "Hartree–Fock": -2.1, "MP2": -3.2, "CCSD(T)": -3.0}, {"member": "Pb", "r²SCAN": -2.2, "LDA": -3.0, "PBE0": -2.3, "ωB97M-V": -2.4, "Hartree–Fock": -1.0, "MP2": -2.5, "CCSD(T)": -2.2}, {"member": "Bi", "r²SCAN": -1.3, "LDA": -2.2, "PBE0": -1.4, "ωB97M-V": -1.4, "Hartree–Fock": 0.0, "MP2": -1.5, "CCSD(T)": -1.3}], "agreement": {"margin": 0.5, "all methods but Hartree–Fock": {"on_each_member's_sign": {"agree": 58, "disagree": 0, "too_close_to_tell": 10}, "on_each_pair's_order": {"agree": 2056, "disagree": 0, "too_close_to_tell": 222}}, "all methods": {"on_each_member's_sign": {"agree": 49, "disagree": 9, "too_close_to_tell": 10}, "on_each_pair's_order": {"agree": 2022, "disagree": 5, "too_close_to_tell": 251}}, "LDA against r²SCAN": {"on_each_member's_sign": {"agree": 59, "disagree": 0, "too_close_to_tell": 9}, "on_each_pair's_order": {"agree": 2091, "disagree": 0, "too_close_to_tell": 187}, "mean_difference": -0.696, "mean_absolute_difference_as_percent_of_the_mean_size": 14.8, "mean_absolute_difference_in_changes_between_members_as_percent_of_their_mean_size": 3.8}, "PBE0 against r²SCAN": {"on_each_member's_sign": {"agree": 62, "disagree": 0, "too_close_to_tell": 6}, "on_each_pair's_order": {"agree": 2098, "disagree": 0, "too_close_to_tell": 180}, "mean_difference": -0.0515, "mean_absolute_difference_as_percent_of_the_mean_size": 1.5, "mean_absolute_difference_in_changes_between_members_as_percent_of_their_mean_size": 1.7}, "ωB97M-V against r²SCAN": {"on_each_member's_sign": {"agree": 62, "disagree": 0, "too_close_to_tell": 6}, "on_each_pair's_order": {"agree": 2088, "disagree": 0, "too_close_to_tell": 190}, "mean_difference": -0.0353, "mean_absolute_difference_as_percent_of_the_mean_size": 2.1, "mean_absolute_difference_in_changes_between_members_as_percent_of_their_mean_size": 2.9}, "MP2 against r²SCAN": {"on_each_member's_sign": {"agree": 57, "disagree": 0, "too_close_to_tell": 7}, "on_each_pair's_order": {"agree": 1844, "disagree": 0, "too_close_to_tell": 172}, "mean_difference": -0.205, "mean_absolute_difference_as_percent_of_the_mean_size": 5.1, "mean_absolute_difference_in_changes_between_members_as_percent_of_their_mean_size": 4.8}, "CCSD(T) against r²SCAN": {"on_each_member's_sign": {"agree": 57, "disagree": 0, "too_close_to_tell": 7}, "on_each_pair's_order": {"agree": 1838, "disagree": 0, "too_close_to_tell": 178}, "mean_difference": 0.0703, "mean_absolute_difference_as_percent_of_the_mean_size": 2.5, "mean_absolute_difference_in_changes_between_members_as_percent_of_their_mean_size": 3.8}, "Hartree–Fock against r²SCAN": {"on_each_member's_sign": {"agree": 52, "disagree": 3, "too_close_to_tell": 13}, "on_each_pair's_order": {"agree": 2049, "disagree": 0, "too_close_to_tell": 229}, "mean_difference": 1.14, "mean_absolute_difference_as_percent_of_the_mean_size": 24.2, "mean_absolute_difference_in_changes_between_members_as_percent_of_their_mean_size": 9.1}}}, {"quantity": "the closest approach at 1000 eV, in Å", "methods_and_checks": [{"for": ["H", "He", "Li", "Be", "B", "C", "N", "O", "F", "Na", "Mg", "Al", "Si", "P", "S", "Cl", "Ar", "K", "Ca", "Sc", "Ti", "Cr", "Mn", "Fe", "Co", "Ni", "Cu", "Zn", "Ga", "Ge", "As", "Se", "Br", "Kr", "Rb", "Sr", "Y", "Zr", "Nb", "Mo", "Ru", "Rh", "Pd", "Ag", "Cd", "In", "Sn", "Sb", "Te", "I", "Xe", "Cs", "Ba", "La", "Lu", "Hf", "Ta", "W", "Re", "Os", "Ir", "Pt", "Au", "Hg", "Tl", "Pb", "Bi"], "about": "All-electron calculations in PySCF, spin-unrestricted, with scalar relativity (spin-free X2C), Gaussian nuclei, density fitting and no spin–orbit coupling. The basis is Dyall's uncontracted all-electron triple-zeta one, to which we added even-tempered diffuse functions, and d and f functions in its gaps. It has no counterpoise correction. Of the functionals, r²SCAN is the main one, and only ωB97M-V has a term for dispersion. At each distance r²SCAN searched the spins and the numbers of filled σ, π, δ and φ orbitals, in the like double-zeta basis, with real orbitals and the symmetry C2v. It moved one electron at a time, tried the neighbouring distances' configurations and orbitals, and tried opposite spins on the two atoms. The other methods ranked up to twelve of its configurations within 2 eV of its lowest, in that basis. Its own lowest few and each of theirs were then run in the triple-zeta basis, where each method gives its lowest. They all start from r²SCAN's orbitals, so they can miss a state that it puts higher or lacks, as where Hartree–Fock would part the two spins further, or slide into another of the same symmetry. No solution's stability was tested, so one may be a saddle point, and too high. For each free atom, up to eight within 2 eV were run in every method. A d-block atom was also run from every high-spin filling of its s and d orbitals, and of their hybrids. Under about 100 eV, Hartree–Fock then made a like search of its own for the pair, and gives the lower of its two results. MP2 and CCSD(T) weren't run on that search's states. The turning point of a head-on collision with that energy in the centre-of-mass frame, by interpolating each method's energies. MP2 and CCSD(T) freeze the inner shells of heavy pairs. Hartree–Fock has no correlation, so it's also tallied apart. Pairs of noble gases missed our check against 26 curves of 14 pairs, which were fitted to the scattering of fast beams between 1954 and 1974, and mostly come from one review (Leonas, Sov. Phys. Usp. 15, 266 (1973)). At the middles of those curves, from 0.4 to 78 eV, r²SCAN's closest approach is off by a mean 5.4% (the mark was 5%, the signed mean is +3.7% and the worst 13%), CCSD(T)'s by 5.4% and the ZBL formula's by 9.7%. In its changes between pairs, of a mean 0.61 Å, r²SCAN is off by 21% (the mark was a third), with the right sign in 219 of the 222 over 0.1 Å. Other pairs are unchecked."}, {"for": ["Tc"], "about": "All-electron calculations in PySCF, spin-unrestricted, with scalar relativity (spin-free X2C), Gaussian nuclei, density fitting and no spin–orbit coupling. The basis is Dyall's uncontracted all-electron triple-zeta one, to which we added even-tempered diffuse functions, and d and f functions in its gaps. It has no counterpoise correction. Of the functionals, r²SCAN is the main one, and only ωB97M-V has a term for dispersion. At each distance r²SCAN searched the spins and the numbers of filled σ, π, δ and φ orbitals, in the like double-zeta basis, with real orbitals and the symmetry C2v. It moved one electron at a time, tried the neighbouring distances' configurations and orbitals, and tried opposite spins on the two atoms. The other methods ranked up to twelve of its configurations within 2 eV of its lowest, in that basis. Its own lowest few and each of theirs were then run in the triple-zeta basis, where each method gives its lowest. They all start from r²SCAN's orbitals, so they can miss a state that it puts higher or lacks, as where Hartree–Fock would part the two spins further, or slide into another of the same symmetry. No solution's stability was tested, so one may be a saddle point, and too high. For each free atom, up to eight within 2 eV were run in every method. A d-block atom was also run from every high-spin filling of its s and d orbitals, and of their hybrids. Under about 100 eV, Hartree–Fock then made a like search of its own for the pair, and gives the lower of its two results. MP2 and CCSD(T) weren't run on that search's states. Since r²SCAN doesn't keep Tc's d⁵s², every method, with MP2 and CCSD(T), was also run under about 15 eV from the free atoms' Hartree–Fock orbitals, with Tc in that state and any spins opposed, and gives its lowest result. The turning point of a head-on collision with that energy in the centre-of-mass frame, by interpolating each method's energies. MP2 and CCSD(T) freeze the inner shells of heavy pairs. Hartree–Fock has no correlation, so it's also tallied apart. Pairs of noble gases missed our check against 26 curves of 14 pairs, which were fitted to the scattering of fast beams between 1954 and 1974, and mostly come from one review (Leonas, Sov. Phys. Usp. 15, 266 (1973)). At the middles of those curves, from 0.4 to 78 eV, r²SCAN's closest approach is off by a mean 5.4% (the mark was 5%, the signed mean is +3.7% and the worst 13%), CCSD(T)'s by 5.4% and the ZBL formula's by 9.7%. In its changes between pairs, of a mean 0.61 Å, r²SCAN is off by 21% (the mark was a third), with the right sign in 219 of the 222 over 0.1 Å. Other pairs are unchecked."}], "members": [{"member": "H", "r²SCAN": 0.185, "LDA": 0.185, "PBE0": 0.185, "ωB97M-V": 0.185, "Hartree–Fock": 0.185, "MP2": 0.185, "CCSD(T)": 0.185}, {"member": "He", "r²SCAN": 0.263, "LDA": 0.262, "PBE0": 0.263, "ωB97M-V": 0.263, "Hartree–Fock": 0.263, "MP2": 0.263, "CCSD(T)": 0.263}, {"member": "Li", "r²SCAN": 0.316, "LDA": 0.316, "PBE0": 0.316, "ωB97M-V": 0.316, "Hartree–Fock": 0.317, "MP2": 0.316, "CCSD(T)": 0.316}, {"member": "Be", "r²SCAN": 0.353, "LDA": 0.352, "PBE0": 0.353, "ωB97M-V": 0.353, "Hartree–Fock": 0.354, "MP2": 0.353, "CCSD(T)": 0.353}, {"member": "B", "r²SCAN": 0.379, "LDA": 0.378, "PBE0": 0.379, "ωB97M-V": 0.379, "Hartree–Fock": 0.38, "MP2": 0.379, "CCSD(T)": 0.379}, {"member": "C", "r²SCAN": 0.4, "LDA": 0.399, "PBE0": 0.4, "ωB97M-V": 0.4, "Hartree–Fock": 0.401, "MP2": 0.4, "CCSD(T)": 0.401}, {"member": "N", "r²SCAN": 0.419, "LDA": 0.418, "PBE0": 0.419, "ωB97M-V": 0.419, "Hartree–Fock": 0.42, "MP2": 0.419, "CCSD(T)": 0.42}, {"member": "O", "r²SCAN": 0.437, "LDA": 0.436, "PBE0": 0.437, "ωB97M-V": 0.437, "Hartree–Fock": 0.438, "MP2": 0.437, "CCSD(T)": 0.437}, {"member": "F", "r²SCAN": 0.455, "LDA": 0.454, "PBE0": 0.455, "ωB97M-V": 0.455, "Hartree–Fock": 0.456, "MP2": 0.455, "CCSD(T)": 0.455}, {"member": "Na", "r²SCAN": 0.489, "LDA": 0.488, "PBE0": 0.489, "ωB97M-V": 0.489, "Hartree–Fock": 0.49, "MP2": 0.489, "CCSD(T)": 0.489}, {"member": "Mg", "r²SCAN": 0.501, "LDA": 0.5, "PBE0": 0.501, "ωB97M-V": 0.501, "Hartree–Fock": 0.502, "MP2": 0.501, "CCSD(T)": 0.501}, {"member": "Al", "r²SCAN": 0.511, "LDA": 0.51, "PBE0": 0.511, "ωB97M-V": 0.511, "Hartree–Fock": 0.512, "MP2": 0.511, "CCSD(T)": 0.511}, {"member": "Si", "r²SCAN": 0.52, "LDA": 0.519, "PBE0": 0.52, "ωB97M-V": 0.52, "Hartree–Fock": 0.521, "MP2": 0.52, "CCSD(T)": 0.52}, {"member": "P", "r²SCAN": 0.529, "LDA": 0.528, "PBE0": 0.529, "ωB97M-V": 0.529, "Hartree–Fock": 0.53, "MP2": 0.529, "CCSD(T)": 0.529}, {"member": "S", "r²SCAN": 0.538, "LDA": 0.537, "PBE0": 0.538, "ωB97M-V": 0.538, "Hartree–Fock": 0.539, "MP2": 0.538, "CCSD(T)": 0.538}, {"member": "Cl", "r²SCAN": 0.547, "LDA": 0.546, "PBE0": 0.547, "ωB97M-V": 0.547, "Hartree–Fock": 0.548, "MP2": 0.547, "CCSD(T)": 0.548}, {"member": "Ar", "r²SCAN": 0.557, "LDA": 0.556, "PBE0": 0.557, "ωB97M-V": 0.557, "Hartree–Fock": 0.558, "MP2": 0.557, "CCSD(T)": 0.557}, {"member": "K", "r²SCAN": 0.565, "LDA": 0.563, "PBE0": 0.564, "ωB97M-V": 0.565, "Hartree–Fock": 0.566, "MP2": 0.565, "CCSD(T)": 0.565}, {"member": "Ca", "r²SCAN": 0.571, "LDA": 0.569, "PBE0": 0.57, "ωB97M-V": 0.571, "Hartree–Fock": 0.572, "MP2": 0.571, "CCSD(T)": 0.571}, {"member": "Sc", "r²SCAN": 0.575, "LDA": 0.574, "PBE0": 0.575, "ωB97M-V": 0.575, "Hartree–Fock": 0.577, "MP2": 0.575, "CCSD(T)": 0.576}, {"member": "Ti", "r²SCAN": 0.58, "LDA": 0.578, "PBE0": 0.58, "ωB97M-V": 0.58, "Hartree–Fock": 0.581, "MP2": 0.58, "CCSD(T)": 0.58}, {"member": "Cr", "r²SCAN": 0.589, "LDA": 0.588, "PBE0": 0.589, "ωB97M-V": 0.589, "Hartree–Fock": 0.59, "MP2": 0.589, "CCSD(T)": 0.589}, {"member": "Mn", "r²SCAN": 0.593, "LDA": 0.592, "PBE0": 0.593, "ωB97M-V": 0.593, "Hartree–Fock": 0.595, "MP2": 0.593, "CCSD(T)": 0.594}, {"member": "Fe", "r²SCAN": 0.596, "LDA": 0.595, "PBE0": 0.596, "ωB97M-V": 0.596, "Hartree–Fock": 0.598, "MP2": 0.596, "CCSD(T)": 0.597}, {"member": "Co", "r²SCAN": 0.599, "LDA": 0.598, "PBE0": 0.599, "ωB97M-V": 0.599, "Hartree–Fock": 0.6, "MP2": 0.599, "CCSD(T)": 0.599}, {"member": "Ni", "r²SCAN": 0.602, "LDA": 0.601, "PBE0": 0.602, "ωB97M-V": 0.602, "Hartree–Fock": 0.603, "MP2": 0.602, "CCSD(T)": 0.597}, {"member": "Cu", "r²SCAN": 0.605, "LDA": 0.604, "PBE0": 0.605, "ωB97M-V": 0.605, "Hartree–Fock": 0.605, "MP2": 0.606, "CCSD(T)": 0.605}, {"member": "Zn", "r²SCAN": 0.609, "LDA": 0.608, "PBE0": 0.609, "ωB97M-V": 0.609, "Hartree–Fock": 0.61, "MP2": 0.609, "CCSD(T)": 0.609}, {"member": "Ga", "r²SCAN": 0.613, "LDA": 0.612, "PBE0": 0.613, "ωB97M-V": 0.613, "Hartree–Fock": 0.613, "MP2": 0.613, "CCSD(T)": 0.613}, {"member": "Ge", "r²SCAN": 0.617, "LDA": 0.615, "PBE0": 0.616, "ωB97M-V": 0.617, "Hartree–Fock": 0.617, "MP2": 0.616, "CCSD(T)": 0.616}, {"member": "As", "r²SCAN": 0.621, "LDA": 0.62, "PBE0": 0.621, "ωB97M-V": 0.621, "Hartree–Fock": 0.622, "MP2": 0.621, "CCSD(T)": 0.621}, {"member": "Se", "r²SCAN": 0.626, "LDA": 0.625, "PBE0": 0.626, "ωB97M-V": 0.626, "Hartree–Fock": 0.627, "MP2": 0.626, "CCSD(T)": 0.626}, {"member": "Br", "r²SCAN": 0.633, "LDA": 0.631, "PBE0": 0.633, "ωB97M-V": 0.633, "Hartree–Fock": 0.634, "MP2": 0.632, "CCSD(T)": 0.633}, {"member": "Kr", "r²SCAN": 0.64, "LDA": 0.639, "PBE0": 0.64, "ωB97M-V": 0.64, "Hartree–Fock": 0.641, "MP2": 0.64, "CCSD(T)": 0.64}, {"member": "Rb", "r²SCAN": 0.646, "LDA": 0.645, "PBE0": 0.646, "ωB97M-V": 0.646, "Hartree–Fock": 0.647, "MP2": 0.646, "CCSD(T)": 0.646}, {"member": "Sr", "r²SCAN": 0.651, "LDA": 0.65, "PBE0": 0.651, "ωB97M-V": 0.651, "Hartree–Fock": 0.653, "MP2": 0.651, "CCSD(T)": 0.652}, {"member": "Y", "r²SCAN": 0.656, "LDA": 0.655, "PBE0": 0.656, "ωB97M-V": 0.656, "Hartree–Fock": 0.658, "MP2": 0.656, "CCSD(T)": 0.657}, {"member": "Zr", "r²SCAN": 0.661, "LDA": 0.659, "PBE0": 0.661, "ωB97M-V": 0.661, "Hartree–Fock": 0.663, "MP2": 0.661, "CCSD(T)": 0.661}, {"member": "Nb", "r²SCAN": 0.666, "LDA": 0.664, "PBE0": 0.666, "ωB97M-V": 0.666, "Hartree–Fock": 0.667, "MP2": 0.666, "CCSD(T)": 0.666}, {"member": "Mo", "r²SCAN": 0.671, "LDA": 0.669, "PBE0": 0.67, "ωB97M-V": 0.67, "Hartree–Fock": 0.672, "MP2": 0.671, "CCSD(T)": 0.671}, {"member": "Tc", "r²SCAN": 0.675, "LDA": 0.673, "PBE0": 0.675, "ωB97M-V": 0.675, "Hartree–Fock": 0.676, "MP2": 0.675, "CCSD(T)": 0.675}, {"member": "Ru", "r²SCAN": 0.679, "LDA": 0.678, "PBE0": 0.679, "ωB97M-V": 0.679, "Hartree–Fock": 0.68, "MP2": 0.679, "CCSD(T)": 0.679}, {"member": "Rh", "r²SCAN": 0.683, "LDA": 0.682, "PBE0": 0.683, "ωB97M-V": 0.683, "Hartree–Fock": 0.685, "MP2": 0.684, "CCSD(T)": 0.684}, {"member": "Pd", "r²SCAN": 0.688, "LDA": 0.686, "PBE0": 0.688, "ωB97M-V": 0.688, "Hartree–Fock": 0.689, "MP2": 0.688, "CCSD(T)": 0.688}, {"member": "Ag", "r²SCAN": 0.692, "LDA": 0.691, "PBE0": 0.692, "ωB97M-V": 0.692, "Hartree–Fock": 0.694, "MP2": 0.693, "CCSD(T)": 0.693}, {"member": "Cd", "r²SCAN": 0.697, "LDA": 0.695, "PBE0": 0.696, "ωB97M-V": 0.697, "Hartree–Fock": 0.698, "MP2": 0.697, "CCSD(T)": 0.697}, {"member": "In", "r²SCAN": 0.7, "LDA": 0.698, "PBE0": 0.699, "ωB97M-V": 0.7, "Hartree–Fock": 0.701, "MP2": 0.7, "CCSD(T)": 0.7}, {"member": "Sn", "r²SCAN": 0.702, "LDA": 0.7, "PBE0": 0.702, "ωB97M-V": 0.702, "Hartree–Fock": 0.704, "MP2": 0.702, "CCSD(T)": 0.703}, {"member": "Sb", "r²SCAN": 0.705, "LDA": 0.703, "PBE0": 0.704, "ωB97M-V": 0.705, "Hartree–Fock": 0.707, "MP2": 0.705, "CCSD(T)": 0.705}, {"member": "Te", "r²SCAN": 0.707, "LDA": 0.705, "PBE0": 0.707, "ωB97M-V": 0.707, "Hartree–Fock": 0.709, "MP2": 0.707, "CCSD(T)": 0.708}, {"member": "I", "r²SCAN": 0.71, "LDA": 0.708, "PBE0": 0.71, "ωB97M-V": 0.71, "Hartree–Fock": 0.712, "MP2": 0.71, "CCSD(T)": 0.711}, {"member": "Xe", "r²SCAN": 0.713, "LDA": 0.711, "PBE0": 0.713, "ωB97M-V": 0.713, "Hartree–Fock": 0.716, "MP2": 0.713, "CCSD(T)": 0.714}, {"member": "Cs", "r²SCAN": 0.714, "LDA": 0.712, "PBE0": 0.714, "ωB97M-V": 0.714, "Hartree–Fock": 0.717, "MP2": 0.714, "CCSD(T)": 0.715}, {"member": "Ba", "r²SCAN": 0.713, "LDA": 0.711, "PBE0": 0.713, "ωB97M-V": 0.713, "Hartree–Fock": 0.716, "MP2": 0.714, "CCSD(T)": 0.714}, {"member": "La", "r²SCAN": 0.711, "LDA": 0.709, "PBE0": 0.711, "ωB97M-V": 0.711, "Hartree–Fock": 0.714, "MP2": 0.712, "CCSD(T)": 0.712}, {"member": "Lu", "r²SCAN": 0.699, "LDA": 0.698, "PBE0": 0.699, "ωB97M-V": 0.699, "Hartree–Fock": 0.7, "MP2": 0.698, "CCSD(T)": 0.699}, {"member": "Hf", "r²SCAN": 0.702, "LDA": 0.701, "PBE0": 0.702, "ωB97M-V": 0.702, "Hartree–Fock": 0.703}, {"member": "Ta", "r²SCAN": 0.706, "LDA": 0.704, "PBE0": 0.705, "ωB97M-V": 0.706, "Hartree–Fock": 0.707}, {"member": "W", "r²SCAN": 0.71, "LDA": 0.708, "PBE0": 0.71, "ωB97M-V": 0.71, "Hartree–Fock": 0.711}, {"member": "Re", "r²SCAN": 0.714, "LDA": 0.713, "PBE0": 0.714, "ωB97M-V": 0.714, "Hartree–Fock": 0.715, "MP2": 0.713, "CCSD(T)": 0.714}, {"member": "Os", "r²SCAN": 0.718, "LDA": 0.717, "PBE0": 0.718, "ωB97M-V": 0.718, "Hartree–Fock": 0.719, "MP2": 0.718, "CCSD(T)": 0.718}, {"member": "Ir", "r²SCAN": 0.723, "LDA": 0.721, "PBE0": 0.723, "ωB97M-V": 0.723, "Hartree–Fock": 0.724, "MP2": 0.722, "CCSD(T)": 0.723}, {"member": "Pt", "r²SCAN": 0.728, "LDA": 0.726, "PBE0": 0.727, "ωB97M-V": 0.728, "Hartree–Fock": 0.729, "MP2": 0.727, "CCSD(T)": 0.728}, {"member": "Au", "r²SCAN": 0.733, "LDA": 0.732, "PBE0": 0.733, "ωB97M-V": 0.733, "Hartree–Fock": 0.734}, {"member": "Hg", "r²SCAN": 0.738, "LDA": 0.737, "PBE0": 0.738, "ωB97M-V": 0.738, "Hartree–Fock": 0.739}, {"member": "Tl", "r²SCAN": 0.742, "LDA": 0.741, "PBE0": 0.742, "ωB97M-V": 0.742, "Hartree–Fock": 0.744}, {"member": "Pb", "r²SCAN": 0.746, "LDA": 0.744, "PBE0": 0.745, "ωB97M-V": 0.746, "Hartree–Fock": 0.747, "MP2": 0.746, "CCSD(T)": 0.746}, {"member": "Bi", "r²SCAN": 0.749, "LDA": 0.748, "PBE0": 0.749, "ωB97M-V": 0.749, "Hartree–Fock": 0.751, "MP2": 0.749, "CCSD(T)": 0.75}], "agreement": {"margin": 0.005, "all methods but Hartree–Fock": {"on_each_member's_sign": {"agree": 68, "disagree": 0}, "on_each_pair's_order": {"agree": 2190, "disagree": 0, "too_close_to_tell": 88}}, "all methods": {"on_each_member's_sign": {"agree": 68, "disagree": 0}, "on_each_pair's_order": {"agree": 2188, "disagree": 0, "too_close_to_tell": 90}}, "LDA against r²SCAN": {"on_each_member's_sign": {"agree": 68, "disagree": 0}, "on_each_pair's_order": {"agree": 2194, "disagree": 0, "too_close_to_tell": 84}, "mean_difference": -0.00134, "mean_absolute_difference_as_percent_of_the_mean_size": 0.2, "mean_absolute_difference_in_changes_between_members_as_percent_of_their_mean_size": 0.4}, "PBE0 against r²SCAN": {"on_each_member's_sign": {"agree": 68, "disagree": 0}, "on_each_pair's_order": {"agree": 2194, "disagree": 0, "too_close_to_tell": 84}, "mean_difference": -0.000147, "mean_absolute_difference_as_percent_of_the_mean_size": 0.0, "mean_absolute_difference_in_changes_between_members_as_percent_of_their_mean_size": 0.2}, "ωB97M-V against r²SCAN": {"on_each_member's_sign": {"agree": 68, "disagree": 0}, "on_each_pair's_order": {"agree": 2195, "disagree": 0, "too_close_to_tell": 83}, "mean_difference": -1.47e-05, "mean_absolute_difference_as_percent_of_the_mean_size": 0.0, "mean_absolute_difference_in_changes_between_members_as_percent_of_their_mean_size": 0.0}, "MP2 against r²SCAN": {"on_each_member's_sign": {"agree": 62, "disagree": 0}, "on_each_pair's_order": {"agree": 1832, "disagree": 0, "too_close_to_tell": 59}, "mean_difference": -1.61e-05, "mean_absolute_difference_as_percent_of_the_mean_size": 0.0, "mean_absolute_difference_in_changes_between_members_as_percent_of_their_mean_size": 0.2}, "CCSD(T) against r²SCAN": {"on_each_member's_sign": {"agree": 62, "disagree": 0}, "on_each_pair's_order": {"agree": 1830, "disagree": 0, "too_close_to_tell": 61}, "mean_difference": 0.000194, "mean_absolute_difference_as_percent_of_the_mean_size": 0.1, "mean_absolute_difference_in_changes_between_members_as_percent_of_their_mean_size": 0.5}, "Hartree–Fock against r²SCAN": {"on_each_member's_sign": {"agree": 68, "disagree": 0}, "on_each_pair's_order": {"agree": 2191, "disagree": 0, "too_close_to_tell": 87}, "mean_difference": 0.00125, "mean_absolute_difference_as_percent_of_the_mean_size": 0.2, "mean_absolute_difference_in_changes_between_members_as_percent_of_their_mean_size": 0.5}}}]}